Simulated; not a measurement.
{"formula": "Cs2Cu3ZrF12", "space_group": "R-3m", "property": "Bader charges", "method": {"name": "r²SCAN+U (U = 3 eV on Cu), with Bader's analysis of the density", "program": "our DFT code", "known_error": "In our tests on over 100 crystals, our DFT code's and VASP's mean charges of an element differed by 0.01 e in the median, and by about 0.3 e at most, in perchlorates, where our DFT code's match a calculation with all the electrons."}, "notes": ["A Bader charge is not an oxidation state: in a salt it's usually smaller, and in an alloy it also counts how the atoms share the space.", "Our own script averages the atoms' charges, and gives any maximum of the density on a bond between two like atoms of a non-metal or metalloid to those atoms.", "The remaining notes are on the crystal's structure and ground state.", "A non-collinear magnetic order, of which none was calculated, may be lower.", "In our tests on five chlorides and bromides, the gap in r²SCAN with a U was up to 1.5 eV too narrow. We have tested no fluoride, whose gap may be several eV too narrow.", "r²SCAN+U can choose the wrong magnetic order, or give one to a crystal that really has none."], "caution": "The crystal's structure or ground state is in some doubt; see the notes after the results.", "values": {"mean_charges_e": {"Cs": 0.95, "Cu": 1.45, "Zr": 2.86, "F": -0.76}, "mean_basin_volumes_Å3": {"Cs": 37.9, "Cu": 9.0, "Zr": 9.8, "F": 15.3}}, "structure": {"cell": {"a": 7.164, "c": 20.408}, "sites": [["Cs", "6c", 0, 0, 0.3964], ["Cu", "9d", 0.5, 0, 0.5], ["Zr", "3a", 0, 0, 0], ["F", "18h", 0.13, 0.87, 0.1803], ["F", "18h", 0.1351, 0.8649, 0.9452]], "relaxed_in": "r²SCAN+U (U = 3 eV on Cu)", "starting_structure": "a measured one from the Crystallography Open Database"}, "ground_state": {"method": "r²SCAN+U", "program": "our DFT code", "energy_above_hull_meV_per_atom": 5, "magnetic_order": "ferrimagnetic", "kind_of_order_is_decided_in_this_method": false}, "notes_on_the_results": {"notes": ["The basins leave out 2% of the cell, where the density is under 0.001 electrons per bohr³.", "The remaining notes are on the crystal's structure and ground state.", "The crystal lies 5 meV per atom above another structure of this formula, a measured one (COD 4000810) in space group P2_1/m.", "The magnetic order is undecided, since the lowest states are too close to rank with confidence.", "The gap depends on the order: in r²SCAN+U and on the same k-points, another state, with opposed spins and no net moment, has a gap that is 0.17 eV wider.", "In its magnetic order, a distortion shifts atoms by up to 0.01 Å, which is averaged out in the structure that is given."]}, "run_times": {"this_property": ["Our DFT code, r²SCAN+U single point with Bader charges (18 atoms, 200 k-points, spin-polarised): 34 s on 16 vCPUs (AMD EPYC)."]}}